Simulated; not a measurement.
{"formula": "LaAgAl2", "space_group": "Cmcm", "property": "orbital make-up of the electronic states", "method": {"name": "r²SCAN, with Löwdin's projections of the states", "program": "our DFT code", "known_error": "In our tests on 61 crystals, our DFT code and VASP agreed within 0.05 eV on a centre and 1 point on a share nine times in ten, but another choice of orbitals often changes a share by 10 to 60% of itself, and typically moves a centre by 0.1 eV, or by 0.3 for an early metal's d and 0.7 for a metal's p."}, "notes": ["Our DFT code projects the states on free atoms' orbitals, made orthogonal by Löwdin's method, and our own script averages over energy, so counts and shares are approximate.", "A shell's centre is the mean energy of the middle 80% of its filled states, over all its element's atoms, and its marks are the means around their 10% and 90% points. Its count includes its share of the bonds, so a formally empty shell has one too.", "Energies are from the Fermi level, and states are counted down to −12 eV, or −17 for La 5d and Al 3p. A shell may have gaps between its marks, so its centre is a mean and needn't be a level. Weight in a distant band can pull a mark far out, and the centre too.", "Densities of states are of both spins, and are converged to about 5%, except beside narrow peaks and in dips. Those at the Fermi level are averaged over about 0.1 eV, so beside a steep edge they take in its tail.", "The rest of the states lies in shells that aren't named, such as most elements' outer s, or in no orbital, as between the atoms. Most metals' empty p shells aren't projected on, so their neighbours' counts and shares take in part of that weight.", "The d shell of La is wide enough to take in part of the neighbours' states, so its weight in the filled states and at the Fermi level can be too high.", "The f shell of La is empty in the free atom, so its count is mixed in from other states, and its weight in the filled states and at the Fermi level depends much on the projection."], "values": {"filled_shells": {"La 5d": {"electrons_per_atom": 2.2, "centre_eV": -1.72, "lower_mark_eV": -5.6, "upper_mark_eV": -0.2}, "La 4f": {"electrons_per_atom": 0.1, "centre_eV": -1.44, "lower_mark_eV": -5.0, "upper_mark_eV": -0.2}, "Ag 4d": {"electrons_per_atom": 9.7, "centre_eV": -5.6, "lower_mark_eV": -6.3, "upper_mark_eV": -4.8}, "Al 3p": {"electrons_per_atom": 2.3, "centre_eV": -2.21, "lower_mark_eV": -6.0, "upper_mark_eV": -0.4}}, "states_at_the_fermi_level_per_eV_per_atom": 0.61, "mean_states_per_eV_per_atom_in_ranges_from_the_fermi_level": {"−1.5 to 0 eV": 0.67, "−0.3 to 0 eV": 0.71, "0 to 0.3 eV": 0.54, "0 to 1.5 eV": 0.37}, "shares_at_the_fermi_level_percent": {"La 5d": 45, "Al 3p": 39, "Ag 4d": 4, "La 4f": 3, "the rest": 9}, "states_at_the_fermi_level_per_eV_per_atom_of_its_element": {"La 5d": 1.1, "La 4f": 0.078, "Ag 4d": 0.091, "Al 3p": 0.48}}, "structure": {"cell": {"a": 4.46, "b": 18.472, "c": 4.453}, "sites": [["La", "4c", 0, 0.1057, 0.25], ["Ag", "4c", 0, 0.3257, 0.25], ["Al", "4c", 0, 0.4648, 0.25], ["Al", "4c", 0, 0.7505, 0.25]], "relaxed_in": "r²SCAN", "starting_structure": "a calculated one from the Alexandria database"}, "ground_state": {"method": "r²SCAN", "program": "our DFT code", "energy_above_hull_meV_per_atom": 38, "magnetic_order": "none"}, "notes_on_the_results": {"notes": ["Within 1.5 eV of the Fermi level the density of states, per eV and atom and averaged over about 0.1 eV, is highest (0.78) at −0.35 eV. It stays above half of that from −1.78 to +0.58 eV, which reaches beyond those 1.5 eV. Within 1.5 eV of the Fermi level it is lowest (0.22) at +1.10 eV.", "The remaining notes are on the crystal's structure and ground state.", "Another structure of this formula, one built by analogy with a form of PrAgAl₂, in space group R-3m, lies 21 meV per atom below the crystal."]}, "run_times": {"this_property": ["Our DFT code, r²SCAN single point with density of states (8 atoms, 8×8×8 k-mesh, 15×15×15 k-mesh for the density of states): 42 s on 16 vCPUs (Intel Xeon)."]}}